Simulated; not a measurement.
{"formula": "Ti3TaRh4", "space_group": "Pmma", "property": "relaxed structure and formation energy", "method": {"name": "r²SCAN", "program": "dft", "known_error": "On alloys and other crystals with few anions or none in our tests, it missed measured formation enthalpies by 0.05 eV per atom and volumes by 1.5% on average. Its competing phases and elements may have used any of our builds. Put on one zero, their energies agreed within 0.13 meV per atom in nine of ten, but about one magnetic run in fifty ended in another state."}, "notes": ["A learned potential took the relaxation's first steps, and DFT finished it. No distortion of lower symmetry was looked for, except any that an order of spins or orbitals brings, so the crystal may be unstable against one.", "The values with spin–orbit coupling rest on a further run, with no atom moved. All the others leave it out.", "The hull is built from a list of measured and predicted phases of these elements, in the same method. Most of those were relaxed by a learned potential and then loosely by DFT, which in a few left the potential's cell as it was.", "In our tests the cohesive energies of 22 transition metals missed by 0.4 eV per atom on average, and a compound carries its elements' errors in proportion.", "The states at the Fermi level are averaged over about 0.1 eV.", "A label such as Ti1 counts that element's sites, in the structure's order.", "The formation energy is relative to ω-Ti (lower in r²SCAN than its usual form), bcc Ta and fcc Rh.", "Our list of phases has no other structure of this formula, so none was compared."], "structure": {"cell": {"a": 8.894, "b": 5.792, "c": 4.675}, "sites": [["Ti", "2a", 0, 0, 0], ["Ti", "2e", 0.25, 0, 0.4312], ["Ti", "2f", 0.25, 0.5, 0.4373], ["Ta", "2b", 0, 0.5, 0], ["Rh", "4h", 0, 0.2491, 0.5], ["Rh", "4k", 0.25, 0.248, 0.9086]], "relaxed_in": "r²SCAN", "before_relaxation": {"source": "a calculated one from the Alexandria database", "space_group": "Pmma", "cell": {"a": 8.977, "b": 5.808, "c": 4.697}, "sites": [["Ti", "2a", 0, 0, 0], ["Ti", "2e", 0.25, 0, 0.4263], ["Ti", "2f", 0.25, 0.5, 0.4322], ["Ta", "2b", 0, 0.5, 0], ["Rh", "4h", 0, 0.2486, 0.5], ["Rh", "4k", 0.25, 0.2477, 0.9092]]}}, "values": {"formation_energy_eV_per_atom": -0.701, "energy_above_hull_meV_per_atom": 61, "cohesive_energy_eV_per_atom": 6.17, "band_gap_eV": 0.0, "states_at_fermi_level_per_eV_per_atom": 0.81, "unenhanced_sommerfeld_coefficient_mJ_per_K2_per_mol_of_atoms": 1.92, "density_g_per_cm3": 10.15, "volume_Å3_per_atom": 15.05, "magnetic_order": "none", "formation_energy_with_spin_orbit_eV_per_atom": -0.702, "band_gap_with_spin_orbit_eV": 0.0, "states_at_fermi_level_with_spin_orbit_per_eV_per_atom": 0.81, "dimensions_of_bonding": 3, "is_polar": false, "nearest_neighbours_Å": {"Ti–Rh": 2.64, "Ta–Rh": 2.69}, "neighbours": {"Ti1": "8 Rh (4 at 2.68 and 4 at 2.75 Å), 2 Ta at 2.90 Å and 2 Ti at 3.00 Å [cuboctahedron]", "Ti2": "8 Rh (2 at 2.65, 4 at 2.67 and 2 at 2.83 Å) and 4 Ti (2 at 2.90 and 2 at 3.00 Å) [anticuboctahedron]", "Ti3": "8 Rh (2 at 2.64, 4 at 2.67 and 2 at 2.87 Å), 2 Ti at 2.90 Å and 4 Ta (2 at 3.02 and 2 at 3.44 Å)", "Ta": "8 Rh (4 at 2.69 and 4 at 2.75 Å) and 6 Ti (2 at 2.90, 2 at 3.02 and 2 at 3.44 Å)", "Rh1": "6 Ti (4 at 2.67 and 2 at 2.75 Å), 2 Ta at 2.75 Å and 4 Rh (1 at 2.89, 1 at 2.91 and 2 at 2.93 Å) [cuboctahedron]", "Rh2": "6 Ti at 2.64 to 2.87 Å, 2 Ta at 2.69 Å and 4 Rh (1 at 2.87, 1 at 2.92 and 2 at 2.93 Å) [anticuboctahedron]"}, "lowest_mixture_of_other_formulas": [{"formula": "Ti9Rh11", "space_group": "I4/m", "share_of_atoms": 0.833, "formation_energy_eV_per_atom": -0.842, "structure_is_from": "our own calculations"}, {"formula": "Ta3Rh", "space_group": "Pm-3n", "share_of_atoms": 0.167, "formation_energy_eV_per_atom": -0.364, "structure_is_by_analogy": true}], "energy_above_that_mixture_meV_per_atom": 61}, "notes_on_the_results": {"notes": ["No lower state came from starting with parallel or opposed spins."]}, "run_times": {"relaxation_and_ground_state": ["The learned potential PET-MAD, first guess at the structure, which DFT may not use (16 atoms): 13 s on 4 vCPUs (AMD EPYC).", "r²SCAN single point, 9 runs (16 atoms): from 16 s (36 k-points, spin-polarised) to 2.3 min (120 k-points, spin-polarised, light settings) on 4 vCPUs, summing to 7.4 min.", "r²SCAN single point, 3 runs: from 16 s (16 atoms, 378 k-points) to 53 s (32 atoms, 72 k-points, spin-polarised, light settings) on 16 vCPUs (Intel Xeon), summing to 1.9 min.", "r²SCAN relaxation, 2 runs (16 atoms): 12 s (180 k-points, 6 steps) and 38 s (378 k-points, 7 steps) on 16 vCPUs.", "r²SCAN single point with band energies (16 atoms, 180 k-points, bands at 170 k-points): 32 s on 16 vCPUs (Intel Xeon).", "r²SCAN single point with density of states (16 atoms, 90 k-points, 720-point k-mesh for the density of states): 19 s on 16 vCPUs (Intel Xeon).", "r²SCAN+SOC single point with density of states (16 atoms, 90 k-points, 720-point k-mesh for the density of states): 68 s on 16 vCPUs (Intel Xeon).", "Together these used 1.8 vCPU-hours."]}}